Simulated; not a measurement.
{"formula": "CsRbMgSn", "space_group": "Amm2", "property": "refractive index and optical absorption", "method": {"name": "r²SCAN by independent particles, moved to HSE06's gap, without excitons, local fields, phonons or spin–orbit coupling", "program": "dft", "known_error": "In our tests on 54 crystals with direct gaps over 1.2 eV, it missed the refractive index measured below the gap by 3% on average, while Abbe numbers were about a quarter too high, and absorption near the edge was often only half the measured."}, "caution": "The crystal's structure or ground state is in some doubt; see the notes after the results.", "values": {"refractive_index_at_long_wavelengths": 3.18, "electronic_permittivity": 10.1, "refractive_index_at_589_nm": 3.3, "refractive_index_at_589_nm_by_polarisation": {"along a": 3.89, "along b": 2.32, "along c": 3.51}, "birefringence_at_long_wavelengths": 0.587, "birefringence_at_589_nm": 1.575, "abbe_number": null, "onset_of_direct_absorption_at_1_per_μm_eV": 0.9, "onset_above_band_gap_eV": 0.43, "onset_of_direct_absorption_at_10_per_μm_eV": 1.49, "direct_absorption_at_589_nm_per_μm": 51, "efficiency_of_an_ideal_solar_cell_0.5_μm_thick_by_direct_absorption_percent": 10.7}, "structure": {"cell": {"a": 6.806, "b": 11.872, "c": 9.083}, "sites": [["Cs", "4d", 0, 0.168, 0], ["Rb", "4e", 0.5, 0.1688, 0.2728], ["Mg", "4c", 0.2495, 0, 0.631], ["Sn", "2a", 0, 0, 0.3883], ["Sn", "2b", 0.5, 0, 0.8739]], "relaxed_in": "r²SCAN", "starting_structure": "a calculated one from the Open Quantum Materials Database"}, "ground_state": {"method": "r²SCAN", "program": "dft", "energy_above_hull_meV_per_atom": 6, "magnetic_order": "none"}, "notes_on_the_results": {"notes": ["Every transition is moved up by 0.10 eV, which makes the least direct gap 0.59 eV, as in HSE06. The band gap in HSE06 is 0.48 eV, and without phonons nothing is absorbed between the two.", "The transition across r²SCAN's least direct gap, at Γ, is weak: its Kane energy 2|p|²/m is 0.09 eV, as a mean over polarisations (0.00 along a, 0.26 along b and 0.00 along c). The first transition at that point whose mean Kane energy is 1 eV or more lies 0.28 eV higher.", "Direct absorption that is under 1 per μm, but can still matter in a thick piece, begins at the least direct gap of 0.59 eV.", "Some polarisation reaches 1 per μm at 0.74 eV, and at 1.04 eV all of them do, a spread of 0.30 eV. By axis, it is first reached at 0.91 eV along a, 0.74 eV along b and 1.04 eV along c.", "Up to 8 eV, the mean ε₂, smoothed by 0.1 eV, has peaks of 18 at 1.9 eV and 7.5 at 3.8 eV.", "Light of 589 nm lies above the direct gap, so the index there is the real part of a complex one, which we haven't tested and which can change fast with the wavelength. The mean index doesn't rise from 656 nm to 486, where it is 3.80 and 1.83, so it has no Abbe number.", "Sunlight (AM1.5G) offers 66.8 mA/cm² above the band gap of 0.48 eV, of which a film 500 nm thick on a mirror, with no reflection at its front, absorbs 53.5 by direct transitions. With only the radiative loss of a perfect absorber with that gap, a film's efficiency would be 10.7%.", "The onsets share the error of HSE06's gap. In our tests on 27 semiconductors to which it gave under 1 eV, HSE06 missed the measured gap by 0.2 eV on average.", "The remaining notes are on the crystal's structure and ground state.", "In r²SCAN, a gap as narrow as this crystal's is often half the real one, or less."]}, "run_times": {"this_property": ["HSE06 single point with band energies (8 atoms, 36 k-points, bands at 5 k-points): 23 s on 16 vCPUs (Intel Xeon).", "r²SCAN single point with independent-particle optics (8 atoms, 105 k-points, 103 bands, k·p interpolation between the k-points): 2.1 min on 4 vCPUs (Intel Xeon).", "r²SCAN single point with independent-particle optics (8 atoms, 105 k-points, 1 k-point for the optics, 13 empty bands): 51 s on 4 vCPUs (Intel Xeon).", "Together these used 18 vCPU-minutes."]}}